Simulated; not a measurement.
{"formula": "Ti4PdC2", "space_group": "Cmcm", "property": "relaxed structure and formation energy", "method": {"name": "r²SCAN", "program": "dft", "known_error": "On alloys and other crystals with few anions or none in our tests, it missed measured formation enthalpies by 0.05 eV per atom and volumes by 1.5% on average. Its competing phases and elements may have used any of our builds. Put on one zero, their energies agreed within 0.13 meV per atom in nine of ten, but about one magnetic run in fifty ended in another state."}, "notes": ["A learned potential took the relaxation's first steps, and DFT finished it. No distortion of lower symmetry was looked for, except any that an order of spins or orbitals brings, so the crystal may be unstable against one.", "The hull is built from a list of measured and predicted phases of these elements, in the same method. Most of those were relaxed by a learned potential and then loosely by DFT, which in a few left the potential's cell as it was.", "In our tests the cohesive energies of 22 transition metals missed by 0.4 eV per atom on average, and a compound carries its elements' errors in proportion.", "The states at the Fermi level are averaged over about 0.1 eV.", "A label such as Ti1 counts that element's sites, in the structure's order.", "Our list of phases has no other structure of this formula, so none was compared."], "values": {"formation_energy_eV_per_atom": -0.751, "energy_above_hull_meV_per_atom": 52, "cohesive_energy_eV_per_atom": 6.19, "band_gap_eV": 0.0, "states_at_fermi_level_per_eV_per_atom": 0.51, "unenhanced_sommerfeld_coefficient_mJ_per_K2_per_mol_of_atoms": 1.2, "density_g_per_cm3": 5.86, "volume_Å3_per_atom": 13.03, "magnetic_order": "none", "dimensions_of_bonding": 3, "is_polar": false, "nearest_neighbours_Å": {"Ti–C": 2.11, "Ti–Pd": 2.51}, "neighbours": {"Ti1": "4 C at 2.20 Å, 12 Ti at 2.99 to 3.30 Å and 2 Pd at 3.02 Å", "Ti2": "2 C at 2.21 Å (149° apart), 3 Pd (2 at 2.51 and 1 at 3.27 Å) and 10 Ti (4 at 2.96, 2 at 3.11 and 4 at 3.30 Å)", "Ti3": "3 C (2 at 2.11 and 1 at 2.13 Å), 2 Pd at 2.62 Å and 10 Ti at 2.82 to 3.25 Å", "Pd": "9 Ti (6 at 2.51 to 2.62 and 3 at 3.02 to 3.27 Å) and 2 Pd at 3.11 Å", "C": "6 Ti at 2.11 to 2.21 Å [CTi₆ octahedron, angles 83 to 97°]"}, "lowest_mixture_of_other_formulas": [{"formula": "Ti3C2", "space_group": "Fddd", "share_of_atoms": 0.714, "formation_energy_eV_per_atom": -0.903, "structure_is_from": "Alexandria"}, {"formula": "Ti2Pd3", "space_group": "Cmcm", "share_of_atoms": 0.179, "formation_energy_eV_per_atom": -0.616, "structure_is_from": "the Materials Project"}, {"formula": "Ti2Pd", "space_group": "I4/mmm", "share_of_atoms": 0.107, "formation_energy_eV_per_atom": -0.453, "structure_is_from": "the Materials Project"}], "energy_above_that_mixture_meV_per_atom": 52}, "structure": {"cell": {"a": 3.107, "b": 10.494, "c": 11.19}, "sites": [["Ti", "4a", 0, 0, 0], ["Ti", "4c", 0, 0.4214, 0.25], ["Ti", "8f", 0, 0.2622, 0.6046], ["Pd", "4c", 0, 0.1097, 0.25], ["C", "8f", 0, 0.3652, 0.0593]], "relaxed_in": "r²SCAN", "before_relaxation": {"source": "a calculated one from the Alexandria database", "space_group": "Cmcm", "cell": {"a": 3.116, "b": 10.532, "c": 11.245}, "sites": [["Ti", "4a", 0, 0, 0], ["Ti", "4c", 0, 0.4209, 0.25], ["Ti", "8f", 0, 0.2622, 0.6038], ["Pd", "4c", 0, 0.1102, 0.25], ["C", "8f", 0, 0.3657, 0.0595]]}}, "notes_on_the_results": {"notes": ["Through its 4 C, Ti1 shares edges with 4 Ti, and corners with 12 Ti (Ti–C–Ti 94 to 176°). Through its 2 C, Ti2 shares corners with 10 Ti (Ti–C–Ti 86 to 165°). Through its 3 C, Ti3 shares edges with 3 Ti, and corners with 9 Ti (Ti–C–Ti 86 to 176°). That count leaves out Pd.", "The formation energy is relative to ω-Ti (lower in r²SCAN than its usual form), fcc Pd (ferromagnetic in r²SCAN, unlike the real metal; the moments lower that metal by about 10 meV per Pd atom) and graphite.", "No lower state came from starting with parallel or opposed spins."]}, "run_times": {"relaxation_and_ground_state": ["The learned potential PET-MAD, first guess at the structure, which DFT may not use (14 atoms): 12 s on 4 vCPUs (AMD EPYC).", "r²SCAN single point, 6 runs (14 atoms): from 12 s (192 k-points, light settings) to 24 s (192 k-points, spin-polarised, light settings) on 4 vCPUs (AMD EPYC), summing to 2.1 min.", "r²SCAN single point, 5 runs: from 11 s (14 atoms, 576 k-points) to 35 s (28 atoms, 96 k-points, spin-polarised, light settings) on 16 vCPUs (AMD EPYC), summing to 1.8 min.", "r²SCAN relaxation (14 atoms, 240 k-points, 7 steps): 15 s on 16 vCPUs (AMD EPYC).", "r²SCAN single point with band energies (14 atoms, 324 k-points, bands at 240 k-points): 16 s on 16 vCPUs (AMD EPYC).", "Together these used 46 vCPU-minutes."]}}